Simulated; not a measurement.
{"material": "amorphous Sb₃₂Ge₂₅Ga₁₃S₃₀", "nominal_atomic_percent": {"Ga": 13.0, "Ge": 25.0, "S": 30.0, "Sb": 32.0}, "how_its_cells_were_made": "A learned potential (a NEP) cooled 6 melts of about 100 atoms (starting temperature 1200 K) at 0.7 K/ps, under 0.3 GPa, and another, PET-MAD, annealed them. VASP, in r²SCAN+rVV10 without spin, then relaxed each glass's atoms and volume at 0 K. The melts were cooled under a load, which was chosen to bring six trial glasses near their measured densities. So fast a quench leaves more disorder than a real glass has, and the composition may really crystallise or unmix.", "cells": 6, "density": {"method": "The volume that VASP's r²SCAN+rVV10 gave after the learned potential's quench.", "known_error": "It was about 4% under the measured density in 32 chalcogenide glasses and films.", "g_per_cm3": 4.82}, "thermal_conductivity": {"method": "Calculated by the harmonic theory of Allen and Feldman, in r²SCAN+rVV10 without spin, by our plane-wave PAW DFT code. That relaxed each cell's atoms again at its volume, to 0.003 eV/Å, and found its force constants by perturbation theory, at 420 eV and Γ. They were interpolated to 4×4×4 wavevectors, with the long-ranged forces of the Born charges. Those forces are left out in cells 1, 3, 4, 5 and 6, where the filled and empty levels at that k-point, which may be a defect's, lie within 0.5 eV, and the levels there are smeared by 0.05 eV. A mode's diffusivity sums its couplings to the others by the heat flux, and we gave that sum's delta function a Gaussian's standard deviation of 0.46 to 0.49 meV, which is four spacings of the lower half of the modes. The modes have Bose–Einstein statistics, and the structure is frozen at every temperature. Anharmonicity, the long free paths of sound waves, any electrons' heat and a film's interfaces are left out.", "known_error": "It usually reads low, and it failed its check on changes. For about 35 chalcogenide glasses and films at room temperature, it gave a median of about 0.75 of the measured value, and 0.6 to 1.15 for eight in ten. Most bulk selenides read about 0.7, as did Ge₂Sb₂Te₅, the best-measured film, while one laboratory's films and two Te-rich glasses mostly read high. It followed the changes among bulk Ge–Ga–Se glasses, but among like tellurides it did worse than assuming none. Other temperatures are unchecked, and many such glasses soften or crystallise below 600 K.", "numerical_tests": "In tests on about ten chalcogenide cells, another k-point moved the value at 300 K by up to 4%, and the recommended 500 eV by about 1% at most. Leaving out the Born charges' forces lowered it by 2 to 6%. VASP's force constants, with our own sum, gave 7% more in one cell. Twice the atoms moved GeSe₂'s by −1 ± 3%.", "at_300_k_w_per_m_k": 0.19, "its_standard_error_over_the_cells": 0.005, "by_cell_at_300_k_w_per_m_k": {"1": 0.183, "2": 0.172, "3": 0.205, "4": 0.188, "5": 0.197, "6": 0.194}, "thermal_diffusivity_at_300_k_mm2_per_s": 0.128, "by_temperature_w_per_m_k": {"100 K": 0.166, "150 K": 0.179, "200 K": 0.185, "250 K": 0.188, "300 K": 0.19, "400 K": 0.192, "500 K": 0.192, "600 K": 0.193}}, "minimum_thermal_conductivity": {"method": "Cahill and Pohl's formula, for comparison, with the speeds of sound from Voigt's averages of VASP's r²SCAN+rVV10 elastic constants. For those a learned potential proposed how the ions follow a strain.", "known_error": "It reads high. For about 35 chalcogenides, the value at 300 K was a median 1.3 times the measured one, and 1.1 to 2.1 for eight in ten. Such cells' Young's moduli average about 14% under the measured ones, so the speeds are probably a little low.", "longitudinal_and_transverse_speeds_km_per_s": [3.35, 1.91], "at_300_k_w_per_m_k": 0.44, "at_high_temperature_w_per_m_k": 0.45}, "thermodynamics": {"method": "Our harmonic sums over the same r²SCAN+rVV10 modes of our DFT code, at constant volume.", "known_error": "They weren't checked against measurements. They leave out anharmonicity, expansion, the glass transition and the configurational entropy.", "heat_capacity_j_per_g_k": {"100 K": 0.211, "150 K": 0.259, "200 K": 0.284, "250 K": 0.299, "300 K": 0.307, "400 K": 0.316, "500 K": 0.321, "600 K": 0.323}, "vibrational_entropy_at_300_k_j_per_k_and_mole_of_atoms": 36.9, "zero_point_energy_mev_per_atom": 31.0}, "vibrations": {"method": "Our sums over the same harmonic r²SCAN+rVV10 modes and Allen–Feldman diffusivities of our DFT code, with the cells pooled. A participation ratio is 1 where all atoms share a mode's energy equally.", "known_error": "They weren't checked against measurements. In four cells of various glasses, VASP's wavenumbers agreed within about 5 cm⁻¹ (root mean square). So small a cell describes the lowest band poorly, and overstates a localised mode's participation ratio.", "columns": ["per cent of the modes", "their mean diffusivity in mm²/s", "per cent of the conductivity at 300 K", "their mean participation ratio at Γ", "per cent of the infrared intensity at Γ, by the Born charges of cell 2"], "by_wavenumber_per_cm": {"0 to 50": [9.9, 0.378, 31.2, 0.34, 1.1], "50 to 100": [23.5, 0.21, 41.0, 0.44, 3.9], "100 to 150": [19.3, 0.112, 17.6, 0.34, 8.1], "150 to 200": [13.8, 0.046, 5.0, 0.2, 6.0], "200 to 250": [10.5, 0.023, 1.8, 0.1, 6.0], "250 to 300": [7.8, 0.019, 1.1, 0.08, 16.5], "300 to 350": [8.5, 0.029, 1.7, 0.11, 36.0], "350 to 400": [6.1, 0.017, 0.7, 0.07, 20.2], "400 to 450": [0.6, 0.013, 0.0, 0.05, 2.3]}}, "run_times": ["r²SCAN+rVV10 relaxation, perturbation theory and Allen–Feldman sums in our DFT code, 5 runs (97 to 103 atoms): 2,309 to 2,727 s each on 16 vCPUs (AMD EPYC).", "r²SCAN+rVV10 relaxation, perturbation theory with a field and Allen–Feldman sums in our DFT code (103 atoms): 2,766 s on 16 vCPUs (AMD EPYC)."]}